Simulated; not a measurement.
{"formula": "At2Cl", "space_group": "C2", "property": "refractive index and optical absorption", "method": {"name": "r²SCAN with spin–orbit coupling, by independent particles, with the shift that would give HSE06's gap without the coupling, and without excitons, local fields or phonons", "program": "dft", "known_error": "In our tests it missed 15 measured gaps of compounds of Tl, Pb or Bi by 0.4 eV on average, mostly too low, and eight refractive indices were 4% too high."}, "notes": ["Each transition is smeared by 0.1 eV, which limits how well an onset is placed.", "Local fields would lower the index and the absorption most for light polarised perpendicular to its chains.", "The remaining notes are on the crystal's structure and ground state.", "Nearly all the compounds of At from which the hull is built are copies of like elements' compounds, so a missing competing phase is likelier than usual.", "Spin–orbit coupling, left out unless a result names it, is strong in At. In our r²SCAN tests it raised four astatides' formation energies by 0.2 eV per At atom, lowered KAtF₄'s by as much, and narrowed the astatides' gaps by up to 0.9 eV.", "The gap in r²SCAN+rVV10 is typically 20 to 30% too narrow, by our tests.", "With spin–orbit coupling a gap in r²SCAN+rVV10 is usually too narrow, so it needn't be nearer the real one than the gap without."], "caution": "Some of these results are doubtful; see the notes after them.", "values": {"refractive_index_at_long_wavelengths": 2.72, "electronic_permittivity": 7.42, "refractive_index_at_589_nm": 3.46, "refractive_index_at_589_nm_by_polarisation": {"at 5° from a": 2.34, "along b": 3.68, "nearly perpendicular to the ab plane": 4.12}, "birefringence_at_long_wavelengths": 1.046, "birefringence_at_589_nm": 1.78, "abbe_number": null, "onset_of_direct_absorption_at_1_per_μm_eV": 1.55, "onset_above_band_gap_eV": 0.31, "onset_of_direct_absorption_at_10_per_μm_eV": 1.8, "direct_absorption_at_589_nm_per_μm": 25, "efficiency_of_an_ideal_solar_cell_0.5_μm_thick_by_direct_absorption_percent": 23.3}, "structure": {"cell": {"a": 7.159, "b": 5.36, "c": 12.743, "beta": 102.45}, "sites": [["At", "2a", 0, 0, 0], ["At", "2b", 0, 0.2784, 0.5], ["At", "4c", 0.0739, 0.6235, 0.1796], ["Cl", "4c", 0.1604, 0.2552, 0.3324]], "relaxed_in": "r²SCAN+rVV10", "starting_structure": "a guess, made by putting other elements into another crystal's structure, with its cell estimated from like compounds, by learned potentials and a fit to DFT's volumes"}, "ground_state": {"method": "r²SCAN+rVV10", "program": "dft", "energy_above_hull_meV_per_atom": 16, "magnetic_order": "none"}, "notes_on_the_results": {"notes": ["Every transition is moved up by 0.60 eV, which without the coupling would make the least direct gap 2.21 eV, as in HSE06. The coupling narrows r²SCAN's least direct gap by 0.66 eV, to 0.95 eV, which the shift makes 1.55 eV. It narrows r²SCAN's band gap by 0.79 eV, and the same change turns the 2.03 eV in HSE06 into 1.24 eV.", "The polarisations' onsets lie close together: their spread, from where one reaches 1 per μm to where all do, is 0.06 eV.", "Up to 9 eV, the mean ε₂, smoothed, has peaks of 11 at 2.4 eV, 5.7 at 3.7 eV, 3.6 at 5.0 eV and 3.5 at 5.9 eV.", "Light of 589 nm lies above the direct gap, so the index there is the real part of a complex one, which we haven't tested and which can change fast with the wavelength. The mean index doesn't rise from 656 nm to 486, where it is 3.63 and 2.68, so it has no Abbe number.", "Sunlight (AM1.5G) offers 37.9 mA/cm² above the band gap of 1.24 eV, of which a film 500 nm thick on a mirror, with no reflection at its front, absorbs 26.9. With only the radiative loss of a perfect absorber with that gap, a film's efficiency would be 23.3%. That counts only direct absorption. With so indirect a gap a real film also absorbs with a phonon's help, as silicon does, and could be far more efficient.", "Without the coupling, by the same functional and shift, absorption would reach 1 per μm at 2.21 eV, which is 0.18 eV above its band gap of 2.03 eV; the index at 589 nm would be 3.40; a film's efficiency would be 16.4%.", "HSE06's own gap with the coupling is 1.14 eV, where this spectrum takes 1.24.", "The remaining notes are on the crystal's structure and ground state.", "The crystal's relaxation moved far from the starting structure."]}, "run_times": {"this_property": ["r²SCAN single point, 2 runs (6 atoms): 13 s (48 k-points) and 40 s (192 k-points) on 4 vCPUs (Intel Xeon).", "r²SCAN single point with band energies, 3 runs (6 atoms, 48 k-points): from 25 s (bands at 30 k-points) to 72 s (bands at 104 k-points) on 4 vCPUs (Intel Xeon), summing to 2.2 min.", "HSE06 single point with band energies (6 atoms, 75 k-points, bands at 6 k-points): 4.2 min on 16 vCPUs (AMD EPYC).", "r²SCAN+SOC single point with band energies (6 atoms, 48 k-points, with a search for the band edges): 3.5 min on 16 vCPUs (AMD EPYC).", "r²SCAN+SOC single point with independent-particle optics (6 atoms, 64 k-points, 512-point k-mesh for the optics, 82 empty bands): 9.7 min on 16 vCPUs (Intel Xeon).", "r²SCAN single point with independent-particle optics (6 atoms, 64 k-points, 512-point k-mesh for the optics, 41 empty bands): 69 s on 16 vCPUs (Intel Xeon).", "r²SCAN single point with independent-particle optics (6 atoms, 100 k-points, 41 empty bands): 4.3 min on 4 vCPUs (AMD EPYC).", "Together these used 5.5 vCPU-hours."]}}